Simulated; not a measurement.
{"material": "Hf0.5Zr0.5O2 with Cd on 6.25% of the cation sites and compensating vacancies on 3.12% of the O sites, stress-free", "series": ["Hf0.5Zr0.5O2 with 2 X on cation sites and 2 anion vacancies, in a cell of 32 formula units, stress-free: the element X changes", "Hf0.5Zr0.5O2 with n Cd on cation sites and n anion vacancies, in a cell of 32 formula units, stress-free: the number n changes", "Fluorite oxides with 2 Cd on cation sites and 2 anion vacancies, in a cell of 32 formula units, stress-free: the host changes"], "method": "Plane-wave PAW DFT in our DFT code, with static nuclei, in a neutral periodic cell of 32 formula units, Hf15Zr15Cd2O62. Structures were searched with the learned potential PET-MAD, which also proposed the steps, and relaxed on r²SCAN+rVV10's forces at the k-point (¼, ¼, ¼). Values in r²SCAN, PBEsol and LDA are each relaxed again in that functional, on its own lattice, and HSE06's are single points on the r²SCAN+rVV10 structures. Energies, gaps and charges are taken on four k-points that include Γ, after a search for lower electronic states, which also tries spin in the main method, and in the others if the gap is narrow. A gap is between the last filled and the first empty level there, a defect's included. The smooth cutoff is centred at 570 eV, or 510 eV in HSE06. The cell's edges are free and its angles held, but for the monoclinic phase's own. The polar phase's long axis is a, its polar and spacer layers alternate along b, and its polar axis is c. Space groups are those of the pure oxides. Each phase was tested for a plateau by relaxing its atoms further, towards 0.001 eV/Å, and then its cell if they moved, and any fall of over 0.5 meV per formula unit was kept. The cations are in one fixed quasi-random arrangement. Coordinations are Hoppe's effective ones, with their weighted bond lengths. PET-MAD tried each compensating vacancy or guest anion on each site in turn, separately in each stress-free phase. With several such vacancies that reaches only a few of their arrangements, so a phase's lowest one may lie several to tens of meV per formula unit under the one that is given. The search for the tetragonal phase leans against forms in which Hf and Zr lose their eighth bond, and of two searches for a sevenfold phase, one that keeps it whole is preferred to one that half collapses. Two cells' levels are lined up by the mean electrostatic potential at their O atoms. There is no vibrational, surface or interface energy.", "known_errors": ["The checks against measurements give mean differences, for r²SCAN+rVV10 unless another method is named. Our marks were set beforehand. A value's is in brackets, and changes between compositions or stresses have to be within 50% of their size, with 80% going the right way.", "The polar phase's lattice constants, against measured ones of HfO2 with Ce, Y or Zr and of ZrO2: 0.6% off on 16 values (mark 1%). This met our marks.", "The HSE06 gap, against a film of Hf0.5Zr0.5O2: 6% too high on 1 value (mark 10%). This met our marks.", "The tetragonal phase's energy over the monoclinic's at 0 K, against the heats of that change in hot HfO2 and ZrO2: 28% too high on 2 values (mark 30%); the change is 98% off. This missed our marks.", "Whether the dopants with which one lab found a high remanent polarisation (Y, La, Sr, Ba, Nd, Sm and Er) favour polar over monoclinic HfO2, at 6.25%, more than those with a low one (Al, Ga, In, Mg, Co and Ni): 42 of 42 pairs go the right way. This met our marks. The order within either group wasn't tested.", "Which way HfO2's phases move with more Y, Sr, Ba, Mg or Ce, against experiment: 5 of 6 go the right way. This met our marks. The wrong one is Mg's.", "Other dopants weren't checked, nor the effects of vacancies or strain.", "VASP's r²SCAN+rVV10 differs by 6% on 23 energies (of 36 meV per formula unit on average).", "In undoped crystals, on 33 energies (of 47 meV per formula unit on average), the differences from the RPA are 6% for r²SCAN+rVV10, 33% for r²SCAN, 13% for PBEsol, 35% for LDA and 50% for HSE06.", "A doped cell's stress-free phases are searched twice, the second time harder. So a lower form may remain.", "Another quasi-random arrangement of the dopants changed 84 energies between phases by 24% on average, and 28 meV per formula unit at most."], "doubts": ["Some of these results are doubtful; see the notes after them."], "energy_over_the_polar_phase_meV_per_formula_unit": {"monoclinic (P2₁/c)": {"r²SCAN+rVV10": -33.2, "r²SCAN": -49.1, "PBEsol": -49.6, "LDA": -37.7, "HSE06": -61.3, "methods_agree_on_the_sign": "yes"}, "antipolar orthorhombic (Pbca)": {"r²SCAN+rVV10": -19.8, "r²SCAN": -16.5, "PBEsol": -16.7, "LDA": -18.3, "HSE06": -13.8, "methods_agree_on_the_sign": "yes"}, "tetragonal (P4₂/nmc)": {"r²SCAN+rVV10": -6.6, "r²SCAN": -3.5, "PBEsol": -5.6, "LDA": -14.0, "HSE06": -5.7, "methods_agree_on_the_sign": "yes"}}, "lowest_of_these": {"r²SCAN+rVV10": "monoclinic", "r²SCAN": "monoclinic", "PBEsol": "monoclinic", "LDA": "monoclinic", "HSE06": "monoclinic"}, "r²SCAN+rVV10_over_the_polar_phase_in_two_other_quasi_random_arrangements_searched_once_meV_per_formula_unit": [{"monoclinic": -23.9, "antipolar": -22.4, "tetragonal": 2.3, "Pbcn": 100.6}, {"monoclinic": -28.6, "antipolar": -7.2, "tetragonal": 3.5}], "changes": {"from": "Hf0.5Zr0.5O2, stress-free", "the monoclinic (P2₁/c) phase's energy over the polar phase's, in meV per formula unit": {"r²SCAN+rVV10": 5.7, "r²SCAN": 6.6, "PBEsol": 6.8, "LDA": 6.5, "HSE06": 4.3, "methods_agree_on_the_sign": "yes"}, "the antipolar orthorhombic (Pbca) phase's energy over the polar phase's, in meV per formula unit": {"r²SCAN+rVV10": -3.0, "r²SCAN": -3.5, "PBEsol": -2.7, "LDA": -2.4, "HSE06": -3.3, "methods_agree_on_the_sign": "yes"}, "the tetragonal (P4₂/nmc) phase's energy over the polar phase's, in meV per formula unit": {"r²SCAN+rVV10": -60.5, "r²SCAN": -59.9, "PBEsol": -56.1, "LDA": -53.2, "HSE06": -59.9, "methods_agree_on_the_sign": "yes"}, "the polar phase's gap, in eV": {"r²SCAN+rVV10": -1.02, "r²SCAN": -0.94, "PBEsol": -0.87, "LDA": -0.92, "HSE06": -1.08, "methods_agree_on_the_sign": "yes"}, "the polar phase's last filled and first empty levels, in eV": {"HSE06": [0.16, -0.91]}}, "phases": {"polar orthorhombic (Pca2₁)": {"search": "PET-MAD relaxed 171 starts, of which 169 kept this phase, and r²SCAN+rVV10 refined 11.", "r²SCAN+rVV10": {"a_b_c_A": [5.25, 5.039, 5.101], "volume_per_cation_site_A3": 33.74, "by_element": {"Cd": {"coordination": 5.5, "bond_A": 2.277, "bader_charge_e": 1.32}, "Hf": {"coordination": 6.6, "bond_A": 2.125, "bader_charge_e": 2.72}, "Zr": {"coordination": 6.5, "bond_A": 2.14, "bader_charge_e": 2.69}, "O": {"coordination": 3.4, "bond_A": 2.135, "bader_charge_e": -1.35}}, "mean_anion_shifts_from_fluorite_A": {"tetragonal_along_a": 0.336, "polar_along_c": 0.272, "antipolar_along_c": 0.271}, "rms_shift_from_the_pure_phase_A": 0.12}, "r²SCAN": {"a_b_c_A": [5.267, 5.05, 5.116]}, "PBEsol": {"a_b_c_A": [5.244, 5.033, 5.095]}, "LDA": {"a_b_c_A": [5.197, 4.995, 5.053]}, "gap_eV": {"r²SCAN+rVV10": 3.56, "r²SCAN": 3.64, "PBEsol": 3.16, "LDA": 3.13, "HSE06": 4.64}, "lowest_sites_found": [{"what": "anion vacancy", "bonded_sites": ["Cd", "Hf", "Zr"], "nearest_dopant_A": 2.0, "nearest_vacancy_A": 6.9}, {"what": "anion vacancy", "bonded_sites": ["Cd", "Hf", "Zr"], "nearest_dopant_A": 2.0, "nearest_vacancy_A": 6.9}]}, "monoclinic (P2₁/c)": {"search": "PET-MAD relaxed 171 starts, of which 171 kept this phase, and r²SCAN+rVV10 refined 8.", "r²SCAN+rVV10": {"a_b_c_A": [5.294, 5.12, 5.213], "angles_deg": [90.0, 90.0, 99.3], "volume_per_cation_site_A3": 34.86, "by_element": {"Cd": {"coordination": 5.4, "bond_A": 2.251, "bader_charge_e": 1.32}, "Hf": {"coordination": 6.6, "bond_A": 2.123, "bader_charge_e": 2.72}, "Zr": {"coordination": 6.5, "bond_A": 2.134, "bader_charge_e": 2.68}, "O": {"coordination": 3.4, "bond_A": 2.133, "bader_charge_e": -1.35}}}, "r²SCAN": {"a_b_c_A": [5.323, 5.144, 5.214], "angles_deg": [90.0, 90.0, 99.5]}, "PBEsol": {"a_b_c_A": [5.301, 5.124, 5.201], "angles_deg": [90.0, 90.0, 99.7]}, "LDA": {"a_b_c_A": [5.246, 5.077, 5.167], "angles_deg": [90.0, 90.0, 99.6]}, "gap_eV": {"r²SCAN+rVV10": 3.95, "r²SCAN": 4.04, "PBEsol": 3.53, "LDA": 3.47, "HSE06": 5.04}, "last_filled_and_first_empty_levels'_shifts_from_the_polar_phase_eV": {"HSE06": [-0.12, 0.28]}, "lowest_sites_found": [{"what": "anion vacancy", "bonded_sites": ["Cd", "Hf", "Zr"], "nearest_dopant_A": 2.1, "nearest_vacancy_A": 7.5}, {"what": "anion vacancy", "bonded_sites": ["Cd", "Hf", "Zr"], "nearest_dopant_A": 2.1, "nearest_vacancy_A": 7.5}]}, "antipolar orthorhombic (Pbca)": {"search": "PET-MAD relaxed 171 starts, of which 171 kept this phase, and r²SCAN+rVV10 refined 10.", "r²SCAN+rVV10": {"a_b_c_A": [5.251, 5.006, 5.1], "volume_per_cation_site_A3": 33.52, "by_element": {"Cd": {"coordination": 5.3, "bond_A": 2.272, "bader_charge_e": 1.32}, "Hf": {"coordination": 6.6, "bond_A": 2.123, "bader_charge_e": 2.72}, "Zr": {"coordination": 6.7, "bond_A": 2.146, "bader_charge_e": 2.69}, "O": {"coordination": 3.4, "bond_A": 2.137, "bader_charge_e": -1.35}}}, "r²SCAN": {"a_b_c_A": [5.261, 5.022, 5.115]}, "PBEsol": {"a_b_c_A": [5.244, 5.001, 5.094]}, "LDA": {"a_b_c_A": [5.203, 4.961, 5.051]}, "gap_eV": {"r²SCAN+rVV10": 3.73, "r²SCAN": 3.8, "PBEsol": 3.3, "LDA": 3.28, "HSE06": 4.8}, "last_filled_and_first_empty_levels'_shifts_from_the_polar_phase_eV": {"HSE06": [-0.15, 0.01]}, "lowest_sites_found": [{"what": "anion vacancy", "bonded_sites": ["Cd", "Hf", "Zr"], "nearest_dopant_A": 2.0, "nearest_vacancy_A": 6.5}, {"what": "anion vacancy", "bonded_sites": ["Cd", "Hf", "Hf"], "nearest_dopant_A": 2.0, "nearest_vacancy_A": 6.5}]}, "tetragonal (P4₂/nmc)": {"search": "PET-MAD relaxed 195 starts, of which 187 kept this phase, and r²SCAN+rVV10 refined 18.", "r²SCAN+rVV10": {"a_b_c_A": [5.15, 5.101, 5.1], "volume_per_cation_site_A3": 33.49, "by_element": {"Cd": {"coordination": 6.4, "bond_A": 2.336, "bader_charge_e": 1.36}, "Hf": {"coordination": 6.6, "bond_A": 2.125, "bader_charge_e": 2.73}, "Zr": {"coordination": 6.8, "bond_A": 2.158, "bader_charge_e": 2.69}, "O": {"coordination": 3.5, "bond_A": 2.148, "bader_charge_e": -1.35}}, "rms_shift_from_the_pure_phase_A": 0.34, "share_of_Hf_and_Zr_with_eight_bonds_of_those_that_vacancies_allow": 0.4}, "r²SCAN": {"a_b_c_A": [5.166, 5.113, 5.112]}, "PBEsol": {"a_b_c_A": [5.142, 5.095, 5.093]}, "LDA": {"a_b_c_A": [5.096, 5.052, 5.047]}, "gap_eV": {"r²SCAN+rVV10": 4.1, "r²SCAN": 4.11, "PBEsol": 3.57, "LDA": 3.6, "HSE06": 5.2}, "last_filled_and_first_empty_levels'_shifts_from_the_polar_phase_eV": {"HSE06": [-0.1, 0.45]}, "lowest_sites_found": [{"what": "anion vacancy", "bonded_sites": ["Cd", "Hf", "Zr", "Zr"], "nearest_dopant_A": 2.1, "nearest_vacancy_A": 3.3}, {"what": "anion vacancy", "bonded_sites": ["Cd", "Hf", "Hf", "Zr"], "nearest_dopant_A": 2.1, "nearest_vacancy_A": 3.3}]}, "non-polar orthorhombic (Pbcn)": {"search": "PET-MAD relaxed 379 starts, of which 153 kept this phase, and r²SCAN+rVV10 refined 18.", "not_found": "In r²SCAN+rVV10 it relaxed to a structure nearer to the tetragonal phase. It ended 0.29 Å rms from the pure tetragonal phase, with 2 atoms over 0.7 Å from its sites, and 16% of the way to the antipolar phase. That end lies at +14.7 meV per formula unit from the polar phase."}}, "r²SCAN+rVV10_structure_of_the_polar_phase": {"cell_A": [[10.501, 0.0, 0.0], [0.0, 10.077, 0.0], [0.0, 0.0, 10.203]], "fractional_positions": {"Cd": "0.0147 0.0034 0.0096; 0.2356 0.5078 0.2541", "Hf": "0.0180 0.0111 0.4947; 0.9824 0.2417 0.7497; 0.0192 0.5084 0.4975; 0.9852 0.7421 0.2531; 0.2666 0.2414 0.5028; 0.2669 0.7419 0.4970; 0.5011 0.2364 0.2618; 0.4854 0.2407 0.7503; 0.5080 0.5079 0.9983; 0.5143 0.5121 0.4982; 0.4795 0.7412 0.2497; 0.7361 0.0115 0.7494; 0.7679 0.2428 0.9991; 0.7699 0.2422 0.5011; 0.7474 0.7364 0.0100", "Zr": "0.9871 0.2450 0.2478; 0.0155 0.5154 0.0032; 0.9911 0.7361 0.7344; 0.2344 0.0139 0.2536; 0.2295 0.0073 0.7456; 0.2583 0.2354 0.9832; 0.2335 0.5062 0.7483; 0.2626 0.7426 0.9982; 0.5156 0.0112 0.0035; 0.5173 0.0067 0.5018; 0.4825 0.7423 0.7492; 0.7433 0.0092 0.2466; 0.7328 0.5077 0.2529; 0.7332 0.5084 0.7535; 0.7651 0.7437 0.5020", "O": "0.1469 0.1610 0.1329; 0.1197 0.1527 0.3779; 0.1311 0.1453 0.6227; 0.1225 0.1551 0.8660; 0.0654 0.4135 0.1755; 0.1817 0.4094 0.4504; 0.0629 0.4128 0.6842; 0.1861 0.4157 0.9370; 0.1155 0.6708 0.1152; 0.1140 0.6544 0.3807; 0.1351 0.6450 0.6223; 0.1128 0.6420 0.8686; 0.0665 0.9202 0.2154; 0.1909 0.9190 0.4416; 0.0631 0.9110 0.6751; 0.1706 0.9000 0.9166; 0.3893 0.1376 0.1256; 0.3730 0.1096 0.3748; 0.3856 0.1072 0.6249; 0.3672 0.0994 0.8737; 0.4278 0.3455 0.4213; 0.3167 0.3357 0.6844; 0.4291 0.3411 0.9277; 0.3828 0.6112 0.1205; 0.3735 0.6126 0.3778; 0.3827 0.6048 0.6242; 0.3638 0.6074 0.8731; 0.3223 0.8532 0.1713; 0.4332 0.8444 0.4254; 0.3175 0.8398 0.6774; 0.4350 0.8441 0.9278; 0.6392 0.1443 0.1281; 0.6246 0.1424 0.3787; 0.6348 0.1472 0.6270; 0.6147 0.1451 0.8783; 0.5485 0.4081 0.1777; 0.6763 0.4052 0.4270; 0.5659 0.4105 0.6807; 0.6816 0.4142 0.9329; 0.6259 0.6410 0.1294; 0.6161 0.6466 0.3765; 0.6339 0.6427 0.6274; 0.6108 0.6439 0.8786; 0.5733 0.9073 0.1769; 0.6856 0.9096 0.4271; 0.5697 0.9094 0.6784; 0.6938 0.9105 0.9292; 0.8826 0.1163 0.1257; 0.8701 0.1074 0.3753; 0.8843 0.1068 0.6221; 0.8615 0.1139 0.8693; 0.8120 0.3431 0.1786; 0.9292 0.3451 0.4273; 0.8146 0.3425 0.6772; 0.9273 0.3525 0.9228; 0.8729 0.6047 0.1259; 0.8649 0.6078 0.3750; 0.8845 0.6028 0.6251; 0.8668 0.6442 0.8791; 0.8278 0.8466 0.1620; 0.9312 0.8412 0.4348; 0.8201 0.8424 0.6856"}}, "notes_on_the_results": {"doubts": ["The cell that is listed as tetragonal is so only on average. It has distorted with the cell's own period, and only 40% of the Hf and Zr that could have eight bonds keep them. An undistorted tetragonal phase would lie higher."]}, "run_times": ["one phase's search with PET-MAD, and its r²SCAN+rVV10 relaxations in our DFT code, 20 runs (94 atoms): 558 to 7,861 s each on 8 vCPUs (AMD EPYC).", "tighter r²SCAN+rVV10 relaxations of the phases in our DFT code, 13 runs (94 atoms): 56 to 361 s each on 8 vCPUs (AMD EPYC, Intel Xeon).", "r²SCAN+rVV10 single points in our DFT code, with a search for lower electronic states and Bader charges (94 atoms): 653 s on 16 vCPUs (AMD EPYC).", "the phases, bands and saddle relaxed again in r²SCAN, in our DFT code, with steps from PET-MAD (94 atoms): 1,882 s on 8 vCPUs (AMD EPYC).", "tighter r²SCAN relaxations of the phases in our DFT code (94 atoms): 330 s on 8 vCPUs (Intel Xeon).", "r²SCAN single points in our DFT code, with a search for lower electronic states (94 atoms): 370 s on 16 vCPUs (AMD EPYC).", "the phases, bands and saddle relaxed again in PBEsol, in our DFT code, with steps from PET-MAD (94 atoms): 870 s on 8 vCPUs (AMD EPYC).", "tighter PBEsol relaxations of the phases in our DFT code (94 atoms): 147 s on 8 vCPUs (AMD EPYC).", "PBEsol single points in our DFT code, with a search for lower electronic states (94 atoms): 93 s on 16 vCPUs (AMD EPYC).", "the phases, bands and saddle relaxed again in LDA, in our DFT code, with steps from PET-MAD (94 atoms): 1,057 s on 8 vCPUs (AMD EPYC).", "tighter LDA relaxations of the phases in our DFT code (94 atoms): 246 s on 8 vCPUs (AMD EPYC).", "LDA single points in our DFT code, with a search for lower electronic states (94 atoms): 66 s on 16 vCPUs (AMD EPYC).", "HSE06 single points in our DFT code, with a search for lower electronic states (94 atoms): 63 s on one H200.", "r²SCAN+rVV10 single points in our DFT code, with a search for lower electronic states, 2 runs (94 atoms): 118 to 153 s each on 16 vCPUs (AMD EPYC)."]}